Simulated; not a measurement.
{"subject": "Diffusion of one Ni adatom on Ge(100)-(2×1), with one H on each dimer atom", "series": ["Adatoms on Ge(100)-(2×1), with one H on each dimer atom, in which the adatom changes"], "substrate": "The cell has Ge₅₆H₂₄ and one adatom, in 11.31 × 11.31 Å at 90°, and is 26.2 Å high. The slab was cut from the bulk crystal, with 7 atomic layers and an H-capped back. The lowest 2 layers and their H are held. Its lattice constants are r²SCAN+rVV10's. The clean slab was relaxed in each semilocal method, also from one random shake, which found nothing lower by over 0.02 eV.", "method": {"r²SCAN+rVV10": "Plane-wave PAW in the DFT code, with a cutoff of 510 eV (the middle of a smooth one), 2 × 2 k-points shifted off Γ, Gaussian smearing of 0.01 eV extrapolated to zero, and a dipole correction. Spin is collinear, with a free moment. Each site and saddle is converged to 0.03 eV/Å on DFT's own forces, and each saddle's DFT curvature along its path is negative or nearly zero, unless a doubt says otherwise. Forces had an SCF tolerance of 1e-6 eV an atom, which is looser than the default. Each energy had the default, and the program's search for lower electronic states.", "rev-vdW-DF2": "Converged in the same way in the same cell, with a cutoff of 510 eV. Its points began at r²SCAN+rVV10's, and it had no search of its own for other sites or paths.", "PBEsol": "Converged in the same way in the same cell, with a cutoff of 510 eV. r²SCAN+rVV10's points didn't give its barriers, so it had a search of its own, from those paths.", "HSE06+D3(BJ)": "Single points on r²SCAN+rVV10's structures, at 510 eV, with the search for lower electronic states. D3 has its published weights, under which its coefficients can jump along a path, so the barriers are HSE06's without it. Only each route's highest saddle was repeated.", "search": "The learned potential PET-OMat-S v1.0.0, corrected to this case's 100 r²SCAN+rVV10 points, proposed the structures. From 16 unlike places it found 10 sites and traced 12 paths between sites. Exchange with the surface's atoms isn't covered. Every energy here is DFT's, but which sites a saddle joins, and the stability of each point in other directions, rest on that corrected potential. Two uncorrected potentials also relaxed starts on and between the surface's caps. DFT tried 4 proposals of theirs, which gave no site under the lowest until then. Its last rounds also let routes stop at minima beneath the surface that lie above the lowest site, and those then count among its sites.", "left_out": "The energies have no zero-point or thermal part, and no spin–orbit coupling. The cell is neutral, and the surface has no defects but those named."}, "known_errors": ["Against 87 measured barriers on flat faces, mostly of metals, r²SCAN+rVV10's median error is 26% (0.08 eV), more often too high than too low, which misses our mark of 20%. Between cases that share an adatom or a substrate and differ by over 0.1 eV, it has the right order in 169 of 186 pairs, with a mean error of 47% of the mean difference. The measurements have errors too, and those of different laboratories sometimes differ severalfold. Only 9 of them aren't on metals (Ge(001), Si(001), TiO2(110), graphene), and there the median error is 31% (0.09 eV), or 26% in PBEsol.", "Against 26 measured adsorption energies of metal atoms, nearly all on metals, r²SCAN+rVV10's median error is 26% (0.53 eV; always guessing the measured median gives 15%), and it binds too strongly in 21. That misses our mark of 10%.", "A harder search from other starts, begun on another potential, was made for 19 random cases of this sort (4 slower ones, on the less symmetric faces above all, had not ended, and may do worse). It changed 1 of 18 barriers by over 0.03 eV (+0.12 eV), and 3 more had a value in only one of the searches. Rearranged structures are only met by chance, and it met one over 0.1 eV below the usual search's lowest in 4 of those cases. In one its lowest site was 0.1 eV (3%) lower.", "Thicker or wider slabs of this sort weren't tried with an adatom."], "meanings": "An adsorption energy is from the clean slab and the free atom, and is negative where the atom binds. A barrier for hopping is the highest saddle on the lowest route that was found from the adatom's lowest site to a copy of it, less that site's energy. A structure counts as rearranged, and not as a site, if an atom of the slab has left its place, or if the adatom lies over 2 Å below where it would touch the slab from above (by covalent radii). Hydrogen isn't counted in that height, and at a site the hydrogens may have turned, and one may have left its atom, by up to 4.2 Å.", "doubts": ["Some of these results are doubtful; see the notes after them."], "energies_eV": {"barrier for hopping, in the easiest direction": {"r²SCAN+rVV10": 0.219, "rev-vdW-DF2": 0.187, "PBEsol": 0.242, "HSE06": 0.259}, "barrier for hopping, in any other direction": {"r²SCAN+rVV10": 1.143, "rev-vdW-DF2": 0.965, "PBEsol": 1.251, "HSE06": 0.857}, "adsorption energy": {"r²SCAN+rVV10": -3.253, "rev-vdW-DF2": -3.421, "PBEsol": -4.203, "HSE06+D3(BJ)": -2.32}, "adsorption energy in a structure with a surface bond to H opened": {"r²SCAN+rVV10": -1.654}, "adsorption energy in the rearranged structure": {"r²SCAN+rVV10": -3.441}}, "agreement_between_methods": ["The barrier for hopping spans 0.072 eV among these 4 methods, or 32% of their mean size.", "The adsorption energy spans 1.883 eV among these 4 methods, or 57% of their mean size.", "They agree on the sign of each energy that more than one of them gives."], "routes_in_r²SCAN+rVV10": {"barrier for hopping, in the easiest direction": "The route runs along the dimer rows. On the corrected potential the route has 4 moves, of 1.8, 0.7, 0.7 and 1.8 Å, and advances by (-2.8, -2.8) Å. It stops at a minimum beneath the surface. ", "barrier for hopping, in any other direction": "The route runs across the dimer rows. On the corrected potential the route has 4 moves, of 2.3, 2.8, 2.8 and 2.3 Å, and advances by (5.7, -5.7) Å."}, "sites_and_saddles_in_r²SCAN+rVV10": {"lowest site": {"nearest_neighbours_A": "2 Ge at 2.27, 1 Ge at 2.34, 4 Ge at 2.42", "height_over_the_clean_slab's_outermost_atom_A": -1.9, "most_displaced_atom_of_the_slab": "Ge, by 0.24 Å", "adatom's_Bader_charge_e": -0.2, "adatom's_Hirshfeld_moment_muB": 0.0, "highest_filled_and_lowest_empty_level_at_the_sampled_k_points_from_the_vacuum_eV": {"r²SCAN+rVV10": [-4.62, -3.71], "HSE06+D3(BJ)": [-4.83, -3.47]}, "atoms_around_the_adatom_A": "Ni 0.00 0.00 0.00; Ge -1.50 1.50 -0.81; Ge 1.50 -1.50 -0.81; Ge 0.00 0.00 -2.34; Ge 2.32 0.44 0.53; Ge 0.44 2.32 0.54; Ge -0.45 -2.32 0.53; Ge -2.32 -0.45 0.53; H 2.77 0.12 1.97; H 0.12 2.78 1.97; H -0.12 -2.78 1.97; H -2.78 -0.12 1.97"}, "saddle of the hop in the easiest direction": {"energy_over_the_lowest_site_eV": 0.219, "place": "beneath the surface", "nearest_neighbours_A": "1 Ge at 2.25, 1 Ge at 2.27, 1 Ge at 2.29, 1 Ge at 2.48, 2 Ge at 2.49", "height_over_the_clean_slab's_outermost_atom_A": -3.12, "most_displaced_atom_of_the_slab": "Ge, by 0.37 Å", "adatom's_Bader_charge_e": -0.15, "adatom's_Hirshfeld_moment_muB": 0.0, "highest_filled_and_lowest_empty_level_at_the_sampled_k_points_from_the_vacuum_eV": {"r²SCAN+rVV10": [-4.53, -3.49], "HSE06+D3(BJ)": [-4.77, -3.27]}, "adatom's_rough_share_of_the_motion_along_the_path": 0.55, "atoms_around_the_adatom_A": "Ni 0.00 0.00 0.00; Ge 0.75 -1.19 1.76; Ge 1.16 1.57 -1.15; Ge -1.33 0.91 1.63; Ge -0.32 0.03 -2.46; Ge -1.77 -1.41 -1.03; Ge 2.45 0.03 0.46; Ge -0.30 2.79 0.44; Ge -0.45 -2.88 0.49; Ge -3.22 -0.10 0.48; H 0.73 -1.10 3.29; H -1.39 1.10 3.15"}, "saddle of the hop in another direction": {"energy_over_the_lowest_site_eV": 1.143, "nearest_neighbours_A": "1 Ge at 2.17, 1 Ge at 2.20", "height_over_the_clean_slab's_outermost_atom_A": -1.0, "most_displaced_atom_of_the_slab": "H, by 1.21 Å, with its neighbours 1 Ge at 1.56 Å", "adatom's_Bader_charge_e": -0.09, "adatom's_Hirshfeld_moment_muB": 0.0, "highest_filled_and_lowest_empty_level_at_the_sampled_k_points_from_the_vacuum_eV": {"r²SCAN+rVV10": [-4.57, -3.51], "HSE06+D3(BJ)": [-4.9, -3.26]}, "adatom's_rough_share_of_the_motion_along_the_path": 0.94, "atoms_around_the_adatom_A": "Ni 0.00 0.00 0.00; Ge -0.08 -1.21 -1.80; Ge 2.20 -0.01 -0.05; H 2.66 0.53 1.34; H -1.37 -2.64 0.98; Ge -0.97 -3.05 -0.45; Ge -1.50 0.37 -3.05; Ge 2.92 1.68 -1.67; H -1.58 3.31 0.99; Ge -2.94 1.86 -1.72"}, "other site 1, beneath the surface": {"energy_over_the_lowest_site_eV": 0.189, "place": "beneath the surface", "nearest_neighbours_A": "1 Ge at 2.21, 2 Ge at 2.25, 2 Ge at 2.48, 1 Ge at 2.62", "height_over_the_clean_slab's_outermost_atom_A": -2.98, "most_displaced_atom_of_the_slab": "Ge, by 0.26 Å", "adatom's_Bader_charge_e": -0.18, "adatom's_Hirshfeld_moment_muB": 0.0, "highest_filled_and_lowest_empty_level_at_the_sampled_k_points_from_the_vacuum_eV": {"r²SCAN+rVV10": [-4.62, -3.48]}, "atoms_around_the_adatom_A": "Ni 0.00 0.00 0.00; Ge -1.23 -1.23 -1.36; Ge -0.65 1.45 1.58; Ge 1.45 -0.66 1.58; Ge -2.44 0.30 0.32; Ge 0.30 -2.44 0.32; Ge 0.29 0.29 -2.59; Ge 1.71 1.71 -1.14; Ge 3.22 0.44 0.35; Ge 0.44 3.22 0.35; H 1.45 -0.79 3.11; H -0.79 1.46 3.11; Ge -3.36 -1.60 1.56; Ge -1.60 -3.36 1.56"}, "other site 2, beneath the surface": {"energy_over_the_lowest_site_eV": 0.194, "place": "beneath the surface", "nearest_neighbours_A": "1 Ge at 2.25, 1 Ge at 2.33, 2 Ge at 2.37, 1 Ge at 2.49, 2 Ge at 2.59", "height_over_the_clean_slab's_outermost_atom_A": -3.14, "most_displaced_atom_of_the_slab": "Ge, by 0.50 Å", "adatom's_Bader_charge_e": -0.14, "adatom's_Hirshfeld_moment_muB": 0.0, "highest_filled_and_lowest_empty_level_at_the_sampled_k_points_from_the_vacuum_eV": {"r²SCAN+rVV10": [-4.54, -3.46]}, "atoms_around_the_adatom_A": "Ni 0.00 0.00 0.00; Ge 0.91 -0.91 1.84; Ge -1.20 1.20 1.60; Ge 1.11 1.81 -1.06; Ge -1.81 -1.11 -1.06; Ge -0.32 0.32 -2.45; Ge 2.51 0.37 0.50; Ge -0.37 -2.51 0.50; Ge -0.25 3.15 0.49; Ge -3.15 0.25 0.49; H 0.75 -0.75 3.35; H -1.36 1.36 3.12; Ge 1.12 -1.12 -3.79; Ge 3.96 -1.10 -0.86; Ge 1.09 -3.96 -0.86"}, "other site 3": {"energy_over_the_lowest_site_eV": 0.763, "nearest_neighbours_A": "1 H at 1.64, 1 Ge at 2.11, 1 Ge at 2.25", "height_over_the_clean_slab's_outermost_atom_A": -0.03, "most_displaced_atom_of_the_slab": "H, by 1.50 Å, with its neighbours 1 Ge at 1.55 Å", "adatom's_Bader_charge_e": -0.04, "adatom's_Hirshfeld_moment_muB": 0.0, "highest_filled_and_lowest_empty_level_at_the_sampled_k_points_from_the_vacuum_eV": {"r²SCAN+rVV10": [-4.8, -3.53]}, "atoms_around_the_adatom_A": "Ni 0.00 0.00 0.00; H -1.15 1.15 0.25; Ge -1.05 1.05 -1.50; Ge 1.37 -1.37 -1.14; H 2.34 -2.34 -0.41; Ge 0.06 -2.81 -2.62; Ge 2.82 -0.06 -2.62; Ge -2.78 -0.15 -2.69; Ge 0.15 2.78 -2.69"}, "rearranged structure": {"energy_over_the_lowest_site_eV": -0.188, "place": "beneath the surface", "nearest_neighbours_A": "2 Ge at 2.38, 2 Ge at 2.44, 1 Ge at 2.45, 1 Ge at 2.50", "height_over_the_clean_slab's_outermost_atom_A": -3.2, "most_displaced_atom_of_the_slab": "H, by 0.09 Å", "adatom's_Bader_charge_e": -0.05, "adatom's_Hirshfeld_moment_muB": 0.0, "highest_filled_and_lowest_empty_level_at_the_sampled_k_points_from_the_vacuum_eV": {"r²SCAN+rVV10": [-4.49, -3.48]}, "atoms_around_the_adatom_A": "Ni 0.00 0.00 0.00; Ge 2.22 0.70 0.49; Ge -0.70 -2.22 0.49; Ge 0.64 2.22 -0.77; Ge -2.22 -0.64 -0.77; Ge 1.20 -1.20 1.77; Ge -0.75 0.74 -2.27; H 0.81 -0.81 3.20; Ge 3.51 -0.66 -1.07; Ge 0.66 -3.51 -1.07; Ge 2.07 -2.07 -2.41; Ge -0.85 3.70 0.52; Ge -3.70 0.85 0.52; Ge 0.64 -0.65 -3.75"}, "structure with a surface bond to H opened": {"found": "Apart from the search, by a relaxation that began with the atom inside such a bond. Here one Ge–H bond has gone from 1.54 to 3.57 Å, with that H 1.51 Å from the adatom.", "nearest_neighbours_A": "1 H at 1.51, 1 Ge at 2.34", "height_over_the_clean_slab's_outermost_atom_A": 0.65, "most_displaced_atom_of_the_slab": "H, by 2.17 Å, with its neighbours 1 Ni at 1.51 Å", "adatom's_Hirshfeld_moment_muB": 1.6, "atoms_around_the_adatom_A": "Ni 0.00 0.00 0.00; H 0.51 0.70 1.23; Ge 0.94 -0.71 -2.02; H -2.54 2.75 -0.65; Ge -0.88 -1.70 -3.37; H -2.24 -3.18 -0.67; Ge 1.92 1.10 -3.37"}}, "in_the_other_searches": {"PBEsol": {"lowest site": {"nearest_neighbours_A": "2 Ge at 2.28, 1 Ge at 2.34, 4 Ge at 2.42", "size_of_the_adatom's_moment_muB": 0.0}, "saddle of the easiest hop": {"nearest_neighbours_A": "1 Ge at 2.22, 2 Ge at 2.23, 2 Ge at 2.34", "size_of_the_adatom's_moment_muB": 0.0}}}, "clean_surface": {"band_edges_on_a_Γ_centred_2x2_mesh_from_the_vacuum_eV": {"r²SCAN+rVV10": [-4.9, -3.54], "HSE06+D3(BJ)": [-5.07, -3.34]}, "the_same_at_the_k_points_of_the_adatom's_runs,_which_can_miss_the_edges": {"r²SCAN+rVV10": [-4.93, -3.54], "HSE06+D3(BJ)": [-5.11, -3.32]}}, "free_atom": {"moment_muB": {"r²SCAN+rVV10": 2.0, "rev-vdW-DF2": 2.0, "PBEsol": 2.0, "HSE06+D3(BJ)": 2.0}}, "notes_on_the_results": {"doubts": ["The search's lowest site opens no bond of the surface's caps. A separate start, with the atom inside one of the surface's bonds to H, ended with one Ge–H bond open, 1.60 eV higher in r²SCAN+rVV10. That is only a local minimum, and other such structures, which can be far lower, weren't sought.", "The search met a structure in which the atom has gone beneath the surface, or displaced or reacted with its atoms, and which is 0.19 eV lower in r²SCAN+rVV10 and 0.12 eV lower in PBEsol. So any barriers are those of a metastable adatom, and the barrier to that structure, which wasn't calculated, may be lower.", "In r²SCAN+rVV10 a path between sites that is lower than the hop leads down into a rearranged structure, on the corrected potential. It wasn't counted as a hop, so the atom may well sink or react before it hops, and no rates are given.", "At the lowest site the atom lies within the top layers, with six or more of their atoms around it, so it is no ordinary adatom.", "The saddle of the hop in the easiest direction lies beneath the surface.", "For the free atom, the program warned in rev-vdW-DF2 that it couldn't confirm the electronic state as the lowest."]}, "run_times": ["r²SCAN+rVV10 relaxation of a clean slab (80 atoms): 104 s on 16 vCPUs (AMD EPYC).", "search for sites and paths on the learned potential PET-OMat-S v1.0.0 (81 atoms): 477 s on 8 vCPUs (AMD EPYC).", "r²SCAN+rVV10 single points that steer the search in the DFT code, 31 runs (81 atoms): 110 to 693 s each on 16 vCPUs (AMD EPYC, AMD EPYC 9755, Intel Xeon, Intel Xeon 6975P-C).", "search for sites and paths on the learned potential PET-OMat-S v1.0.0, corrected to the DFT points so far, 9 runs (81 atoms): 211 to 1,802 s each on 8 vCPUs (AMD EPYC).", "search for sites and paths on the learned potential PET-OMat-S v1.0.0, corrected to the DFT points so far, 5 runs (81 atoms): 215 to 1,130 s each on 16 vCPUs (AMD EPYC, Intel Xeon).", "r²SCAN+rVV10 points that settle a minimum, and its search for lower states, in the DFT code, 7 runs (81 atoms): 237 to 633 s each on 16 vCPUs (AMD EPYC, Intel Xeon).", "r²SCAN+rVV10 points that settle a saddle, and its search for lower states, in the DFT code, 10 runs (81 atoms): 339 to 775 s each on 16 vCPUs (AMD EPYC, Intel Xeon).", "search for sites between the caps, on the learned potential PET-OMat-S v1.0.0 (81 atoms): 51 s on 16 vCPUs (Intel Xeon).", "search for sites between the caps, on the learned potential PET-MAD-S v1.6.0 (81 atoms): 74 s on 16 vCPUs (Intel Xeon).", "r²SCAN+rVV10 single point of a clean slab, with the search for lower states, in the DFT code (80 atoms): 138 s on 16 vCPUs (AMD EPYC).", "r²SCAN+rVV10 states of a free atom in the DFT code (1 atoms): 150 s on 8 vCPUs (AMD EPYC).", "r²SCAN+rVV10 single point of a clean slab, for its band edges, in the DFT code (80 atoms): 9 s on one H200.", "r²SCAN+rVV10 points that settle a minimum, and its search for lower states, in the DFT code (81 atoms): 91 s on one H100.", "rev-vdW-DF2 relaxation of a clean slab, 2 runs (80 atoms): 44 to 374 s each on 16 vCPUs (AMD EPYC 9755, Intel Xeon 6975P-C).", "rev-vdW-DF2 points that settle a minimum, and its search for lower states, in the DFT code (81 atoms): 71 s on one H100.", "PBEsol relaxation of a clean slab, 2 runs (80 atoms): 28 to 129 s each on 16 vCPUs (Intel Xeon).", "PBEsol points that settle a minimum, and its search for lower states, in the DFT code (81 atoms): 69 s on one H100.", "r²SCAN+rVV10 single points for the adatom's vibrations in the DFT code, 3 runs (81 atoms): 223 to 295 s each on 16 vCPUs (AMD EPYC 9755, Intel Xeon, Intel Xeon 6975P-C).", "rev-vdW-DF2 single point of a clean slab, with the search for lower states, in the DFT code (80 atoms): 160 s on 16 vCPUs (AMD EPYC).", "rev-vdW-DF2 states of a free atom in the DFT code (1 atoms): 324 s on 8 vCPUs (AMD EPYC).", "rev-vdW-DF2 points that settle a minimum, and its search for lower states, in the DFT code, 3 runs (81 atoms): 211 to 991 s each on 16 vCPUs (AMD EPYC, Intel Xeon).", "rev-vdW-DF2 points that settle a saddle, and its search for lower states, in the DFT code, 4 runs (81 atoms): 216 to 495 s each on 16 vCPUs (AMD EPYC, Intel Xeon).", "PBEsol single point of a clean slab, with the search for lower states, in the DFT code (80 atoms): 98 s on 16 vCPUs (Intel Xeon).", "PBEsol states of a free atom in the DFT code (1 atoms): 27 s on 8 vCPUs (AMD EPYC).", "PBEsol points that settle a minimum, and its search for lower states, in the DFT code, 5 runs (81 atoms): 182 to 366 s each on 16 vCPUs (AMD EPYC, Intel Xeon).", "PBEsol points that settle a saddle, and its search for lower states, in the DFT code, 6 runs (81 atoms): 321 to 644 s each on 16 vCPUs (AMD EPYC, Intel Xeon).", "PBEsol single points that steer the search in the DFT code, 16 runs (81 atoms): 115 to 374 s each on 16 vCPUs (AMD EPYC, Intel Xeon, Intel Xeon 6975P-C).", "HSE06+D3(BJ) single point of a clean slab, with the search for lower states, in the DFT code (80 atoms): 1,901 s on 32 vCPUs (AMD EPYC 9755).", "HSE06+D3(BJ) states of a free atom in the DFT code (1 atoms): 253 s on 8 vCPUs (AMD EPYC).", "HSE06+D3(BJ) single point of a clean slab, for its band edges, in the DFT code (80 atoms): 112 s on 32 vCPUs (AMD EPYC 9755).", "HSE06+D3(BJ) single points, with the search for lower states, in the DFT code (81 atoms): 145 s on one H100."]}